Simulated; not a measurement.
{"formula": "ThNF", "space_group": "R-3m", "property": "relaxed structure and formation energy", "method": {"name": "r²SCAN", "program": "our DFT code", "known_error": "On oxides and halides in our tests, it missed measured formation enthalpies by 0.07 eV per atom and volumes by 1% on average. Its competing phases and elements may have used any of our builds. Put on one zero, their energies agreed within 0.13 meV per atom in nine of ten, but about one magnetic run in fifty ended in another state."}, "notes": ["A learned potential took the relaxation's first steps, and DFT finished it. No distortion of lower symmetry was looked for, except any that an order of spins or orbitals brings, so the crystal may be unstable against one.", "The values with spin–orbit coupling rest on a further run, with no atom moved. All the others leave it out. In our tests on ThN and ThTe, the coupling raised the formation energy by 0.01 eV per atom in our DFT code, but by 0.06 and 0.03 in VASP.", "The hull is built from a list of measured and predicted phases of these elements, in the same method. Most of those were relaxed by a learned potential and then loosely by DFT, which in a few left the potential's cell as it was.", "In our tests the cohesive energies of Th to Cm missed by up to 1 eV per atom.", "The formation energy is relative to fcc Th, N₂ molecules and F₂ molecules.", "Our list of phases has no other structure of this formula, so none was compared.", "Thorium has no stable isotope, so this crystal is radioactive.", "The gap in r²SCAN is typically 20 to 30% too narrow, by our tests."], "structure": {"cell": {"a": 4.008, "c": 20.323}, "sites": [["Th", "6c", 0, 0, 0.2387], ["N", "6c", 0, 0, 0.1223], ["F", "6c", 0, 0, 0.3681]], "relaxed_in": "r²SCAN", "before_relaxation": {"source": "a calculated one from the Materials Project", "space_group": "R-3m", "cell": {"a": 4.009, "c": 20.301}, "sites": [["Th", "6c", 0, 0, 0.2388], ["N", "6c", 0, 0, 0.1221], ["F", "6c", 0, 0, 0.368]]}}, "values": {"formation_energy_eV_per_atom": -3.135, "energy_above_hull_meV_per_atom": 0, "cohesive_energy_eV_per_atom": 7.0, "band_gap_eV": 2.58, "gap_is_direct": true, "least_direct_gap_eV": 2.58, "density_g_per_cm3": 9.34, "volume_Å3_per_atom": 15.71, "magnetic_order": "none", "formation_energy_with_spin_orbit_eV_per_atom": -3.129, "band_gap_with_spin_orbit_eV": 2.56, "least_direct_gap_with_spin_orbit_eV": 2.56, "dimensions_of_bonding": 3, "is_polar": false, "nearest_neighbours_Å": {"Th–N": 2.37, "Th–F": 2.61}, "neighbours": {"Th": "4 N (1 at 2.37 and 3 at 2.38 Å) and 4 F (3 at 2.61 and 1 at 2.63 Å) [ThN₄F₄ cube]", "N": "4 Th (1 at 2.37 and 3 at 2.38 Å)", "F": "4 Th (3 at 2.61 and 1 at 2.63 Å)"}, "shortest_distances_of_other_pairs_Å": {"Th–Th": 3.73}, "lowest_mixture_of_other_formulas": [{"formula": "Th10N9F13", "space_group": "P-4m2", "share_of_atoms": 0.821, "formation_energy_eV_per_atom": -3.27, "structure_is_from": "the Materials Project"}, {"formula": "Th3N4", "space_group": "R-3m", "share_of_atoms": 0.179, "formation_energy_eV_per_atom": -1.84, "structure_is_from": "the Materials Project"}], "energy_above_that_mixture_meV_per_atom": -121}, "measured": ["Measured: band gap 3.0 eV (approximate experimental value)."], "notes_on_the_results": {"notes": ["Through its 4 N and 4 F, Th shares edges with 12 Th.", "The relaxed crystal is itself among the listed phases, one from the Materials Project, and the Materials Project or the COD lists a sample in its space group.", "No moments survive from a start with parallel spins.", "The band gap is direct, at a point near k = (0.33, 0.34, 0.15). Here k is in the reciprocal axes of the conventional cell."]}, "run_times": {"relaxation_and_ground_state": ["Our DFT code, r²SCAN single point, 3 runs (6 atoms): from 6 s (64 k-points) to 7 s (500 k-points) on 4 vCPUs (AMD EPYC), summing to 20 s.", "Our DFT code, r²SCAN relaxation (6 atoms, 108 k-points, 7 steps): 7 s on 4 vCPUs (AMD EPYC).", "Our DFT code, r²SCAN single point with band energies, 3 runs (6 atoms, 108 k-points): from 4 s (bands at 38 k-points) to 7 s (bands at 68 k-points) on 4 vCPUs (AMD EPYC), summing to 16 s.", "Our DFT code, r²SCAN+SOC single point with band energies (6 atoms, 64 k-points, bands at 9 k-points): 8 s on 4 vCPUs (AMD EPYC).", "Together these used 3.4 vCPU-minutes."]}}